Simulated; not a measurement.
{"formula": "YAl3(BO3)4", "space_group": "R32", "property": "the elastic constants, and the bulk, shear and Young's moduli", "method": {"name": "small strains, starting from the crystal as relaxed in LAK", "program": "VASP 6.6.1", "run_in": "LAK", "as_run": ["VASP strained the relaxed crystal, in LAK."], "by_quantity": ["bulk modulus: LAK, Hill's mean"], "in_general": "The cell is strained slightly along each independent direction, its atoms are relaxed, and the elastic constants are read from the stresses, in the ground state's own method and magnetic order. The moduli are Hill's means for a dense polycrystal at 0 K. They say how a perfect crystal gives at first, and nothing of when it yields or breaks. Our DFT code, VASP or ABINIT gives the forces and stresses, and our own scripts fit the constants to them. Outside our DFT code they also relax the atoms, and they correct VASP's stress for its cutoff."}, "notes": ["VASP strained the relaxed crystal, in LAK."], "values": {"bulk_modulus_in_GPa": 205, "shear_modulus_in_GPa": 94, "Young's_modulus_in_GPa": 244}, "structure": {"cell": {"a": 9.307, "c": 7.281}, "sites": [["Y", "3a", 0, 0, 0], ["Al", "9d", 0.4445, 0, 0], ["B", "3b", 0, 0, 0.5], ["B", "9e", 0.5568, 0, 0.5], ["O", "9e", 0.1488, 0, 0.5], ["O", "9e", 0.4085, 0, 0.5], ["O", "18f", 0.0328, 0.8157, 0.1887]], "relaxed_in": "LAK", "starting_structure": "a calculated one from the Materials Project"}, "notes_on_the_results": {"notes": ["Elastic constants in GPa (atoms relaxed under strains of about 1%, x along a and y in the plane of a and b): C₁₁ = 419, C₁₂ = 209, C₁₃ = 97.5, C₃₃ = 279, C₄₄ = 77.4, C₁₄ = 23.9.", "A polycrystal, by Hill's mean: bulk modulus 205 GPa, shear modulus 93.8 GPa, Young's modulus 244 GPa, Poisson's ratio 0.30."]}, "run_times": {"this_calculation": ["The learned potential PET-OMat, finite-difference Hessian to precondition DFT's relaxation, 5 runs (20 atoms): 10 to 13 s each on 4 vCPUs (Intel Xeon), summing to 59 s.", "VASP, LAK relaxation in a fixed cell for the elastic constants, 5 runs (20 atoms, 100 k-points): from 96 s (2 steps) to 7.3 min (4 steps) on 16 vCPUs, summing to 24 min.", "Together these used 6.5 vCPU-hours."]}}